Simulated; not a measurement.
{"material": "amorphous Ti₀.₇Si₀.₃O₁.₄₅N₀.₃₆ on Si", "family": "amorphous insulators on silicon, germanium and other cubic channels", "design": {"channel": "Si", "host": "Ti", "guest": "Si", "share": 0.3, "nitrogen": 0.2}, "what": "one periodic stack of amorphous Ti₀.₇Si₀.₃O₁.₄₅N₀.₃₆ and Si(001), with two interfaces", "formula": "Ti30N18O75Si101", "method": "A stack is periodic, with two abrupt interfaces on Si(001), and has no native oxide, interlayer, hydrogen or fixed charge. The insulator has just enough extra anions to take the electrons of the faces' cut bonds. The insulator was melted and quenched between the faces by the learned potential PET-MAD, with every mass set to 25 u, under restraints that keep the channel whole, its back bonds free of anions, the anions apart and the film unpolarised. Then r²SCAN relaxed it for up to about eight steps at one k-point, with the channel's inner planes held, and lined up the two sides by the potentials at their atoms. The insulator's edges are medians over 6 cells of the glass alone, which PET-MAD quenched and r²SCAN relaxed. They are from PBE0 with 1/ε∞ of exact exchange, in one snapshot of PET-MAD's zero-point and 300 K vibrations. The channel's edges are HSE06's at r²SCAN's lattice, with the valence edge raised as spin–orbit coupling raises r²SCAN's. The code is our DFT code, but for the channel's lattice and spin–orbit shift and the glass's ε∞, which are VASP's.", "check_against_measurements": {"summary": "This method failed its check, against internal photoemission from one group on 12 channels and photoemission from seven groups on silicon. Between channels, a change in the insulator's conduction edge over the channel's valence edge was 0.68 eV off (root mean square), where 0.5 was allowed and predicting no change gives 0.70. A change of insulator was 0.69 eV off for electrons, against 0.64, and 0.87 for holes, against 0.92. Without silica, both were about twice as far off as predicting no change. Against internal photoemission, the conduction edges of insulators other than silica lay 0.5 eV too low on silicon, on average, and 0.5 eV too high on germanium. Barriers for holes were 0.7 eV too high on average, and Al₂O₃'s and HfO₂'s on silicon 0.9 to 2.3 eV too high. Nine of the alloy channels weren't compared, SiGe among them. The channel's gap, which the barrier for electrons subtracts, is unchecked, as are the density, the permittivity and the bonds.", "properties": {}}, "caveats": ["The potential feels no long-range field, and it sets where the ions near the interface end up, and so the interface's dipole. Melting eight pairs again in r²SCAN moved their mean barriers by up to 0.7 eV, and the standard errors leave that out.", "A stack has a gap if r²SCAN gives it over 0.3 eV at its one k-point. The others are averaged in, and the mean is unsound if they are the majority.", "By our own rule, a cell is partly crystallised if its cations' strongest Bragg peak is over half a perfect crystal's. Glassy ones have 0.15 to 0.4 of it, and some lie between.", "The hybrid's gaps of these glasses can miss those of real films by about 2 eV either way. Silica's is 9.9 eV against a measured 8.9 (Afanas'ev and Stesmans, 2000)."], "against_photoemission": "This very pair wasn't compared. In the check's TiO₂ on Si, the barrier for holes is 1.13 eV above one group's measured value. Nitrogen moves the valence edge, and this design may miss by another amount.", "this_stack": {"electron_barrier_ev": 0.185, "hole_barrier_ev": 2.972, "r2scan_gap_at_one_k_point_ev": 0.323}, "mean_of_all_stacks": {"electron_barrier_ev": null, "hole_barrier_ev": null, "percent_with_a_gap": 40.0}, "partly_crystallised": false, "strongest_bragg_peak_of_the_cations": 0.311, "mean_atom_of_the_channel_faces": {"bonds_to_insulator_anions": 2.0, "bonds_to_insulator_cations": 0.062, "bonds_along_the_face": 0.0, "share_with_under_four_bonds": 0.0}, "largest_force_left_ev_angstrom": 0.11, "quench_ps": 13.8, "structure_from_learned_potential": {"lattice_angstrom": [[10.88, 0.0, 0.0], [0.0, 10.88, 0.0], [0.0, 0.0, 31.177]], "sites_fractional": [["Si", 0.0063, 0.0193, 0.437], ["Si", 0.2197, 0.219, 0.4394], ["Si", 0.0245, 0.5264, 0.4363], ["Si", 0.2413, 0.7317, 0.4412], ["Si", 0.5198, 0.0181, 0.4302], ["Si", 0.7245, 0.2305, 0.4372], ["Si", 0.5003, 0.5278, 0.4312], ["Si", 0.7238, 0.7172, 0.4339], ["Si", 0.1254, 0.3731, 0.3956], ["Si", 0.3681, 0.1251, 0.3928], ["Si", 0.1253, 0.8749, 0.3976], ["Si", 0.3674, 0.6358, 0.3885], ["Si", 0.6167, 0.3757, 0.3948], ["Si", 0.8727, 0.131, 0.3928], ["Si", 0.6303, 0.8725, 0.3913], ["Si", 0.8759, 0.6216, 0.3923], ["Si", 0.9997, 0.2538, 0.3497], ["Si", 0.2469, 0.996, 0.3501], ["Si", 0.0009, 0.7525, 0.3506], ["Si", 0.248, 0.497, 0.3492], ["Si", 0.4959, 0.2504, 0.3496], ["Si", 0.7535, 0.0008, 0.3488], ["Si", 0.5011, 0.754, 0.3475], ["Si", 0.7481, 0.4957, 0.3499], ["Si", 0.125, 0.125, 0.3053], ["Si", 0.375, 0.375, 0.3053], ["Si", 0.125, 0.625, 0.3053], ["Si", 0.375, 0.875, 0.3053], ["Si", 0.625, 0.125, 0.3053], ["Si", 0.875, 0.375, 0.3053], ["Si", 0.625, 0.625, 0.3053], ["Si", 0.875, 0.875, 0.3053], ["Si", 0.0, 0.0, 0.2617], ["Si", 0.25, 0.25, 0.2617], ["Si", 0.0, 0.5, 0.2617], ["Si", 0.25, 0.75, 0.2617], ["Si", 0.5, 0.0, 0.2617], ["Si", 0.75, 0.25, 0.2617], ["Si", 0.5, 0.5, 0.2617], ["Si", 0.75, 0.75, 0.2617], ["Si", 0.125, 0.375, 0.2181], ["Si", 0.375, 0.125, 0.2181], ["Si", 0.125, 0.875, 0.2181], ["Si", 0.375, 0.625, 0.2181], ["Si", 0.625, 0.375, 0.2181], ["Si", 0.875, 0.125, 0.2181], ["Si", 0.625, 0.875, 0.2181], ["Si", 0.875, 0.625, 0.2181], ["Si", 0.0, 0.25, 0.1745], ["Si", 0.25, 0.0, 0.1745], ["Si", 0.0, 0.75, 0.1745], ["Si", 0.25, 0.5, 0.1745], ["Si", 0.5, 0.25, 0.1745], ["Si", 0.75, 0.0, 0.1745], ["Si", 0.5, 0.75, 0.1745], ["Si", 0.75, 0.5, 0.1745], ["Si", 0.125, 0.125, 0.1309], ["Si", 0.375, 0.375, 0.1309], ["Si", 0.125, 0.625, 0.1309], ["Si", 0.375, 0.875, 0.1309], ["Si", 0.625, 0.125, 0.1309], ["Si", 0.875, 0.375, 0.1309], ["Si", 0.625, 0.625, 0.1309], ["Si", 0.875, 0.875, 0.1309], ["Si", 0.0041, 0.9974, 0.0856], ["Si", 0.2527, 0.2474, 0.0847], ["Si", 0.0052, 0.4942, 0.0898], ["Si", 0.2537, 0.7486, 0.0855], ["Si", 0.4955, 0.0028, 0.0888], ["Si", 0.7455, 0.2542, 0.0872], ["Si", 0.4992, 0.5022, 0.0831], ["Si", 0.7489, 0.7498, 0.0872], ["Si", 0.119, 0.37, 0.0426], ["Si", 0.3858, 0.1259, 0.0404], ["Si", 0.1327, 0.8733, 0.0402], ["Si", 0.3757, 0.6303, 0.037], ["Si", 0.6284, 0.3777, 0.0387], ["Si", 0.8706, 0.1248, 0.0459], ["Si", 0.6111, 0.8723, 0.0467], ["Si", 0.8858, 0.6232, 0.0489], ["Si", 0.9623, 0.2693, 0.9998], ["Si", 0.2754, 0.9859, 0.9967], ["Si", 0.0243, 0.7188, 0.0017], ["Si", 0.2232, 0.5138, 0.9998], ["Si", 0.5389, 0.2212, 0.9936], ["Si", 0.7238, 0.0118, 0.0079], ["Si", 0.4831, 0.7846, 0.9917], ["Si", 0.7817, 0.4956, 0.0016], ["O", 0.2065, 0.1376, 0.7972], ["O", 0.79, 0.1167, 0.8834], ["O", 0.4235, 0.5993, 0.6496], ["Ti", 0.6869, 0.0131, 0.9218], ["Ti", 0.0568, 0.6224, 0.6916], ["O", 0.5637, 0.7478, 0.9488], ["O", 0.2925, 0.0433, 0.724], ["O", 0.7466, 0.0139, 0.7431], ["O", 0.0933, 0.4436, 0.6761], ["N", 0.7953, 0.3903, 0.8633], ["O", 0.1131, 0.1184, 0.4518], ["Ti", 0.3938, 0.3642, 0.5098], ["O", 0.7655, 0.2692, 0.4865], ["O", 0.2737, 0.2678, 0.4847], ["Ti", 0.0754, 0.3492, 0.6254], ["Ti", 0.1148, 0.5418, 0.8128], ["Ti", 0.4892, 0.5374, 0.7088], ["N", 0.3657, 0.902, 0.6474], ["Ti", 0.6204, 0.21, 0.6307], ["O", 0.9609, 0.9876, 0.6409], ["O", 0.7608, 0.9173, 0.968], ["O", 0.2381, 0.3294, 0.6172], ["O", 0.9451, 0.559, 0.808], ["O", 0.159, 0.5735, 0.5352], ["Ti", 0.6993, 0.7147, 0.5341], ["Ti", 0.559, 0.5625, 0.7934], ["Ti", 0.9997, 0.5269, 0.5375], ["N", 0.1391, 0.7845, 0.8955], ["O", 0.9097, 0.6361, 0.8953], ["O", 0.7565, 0.1273, 0.6512], ["Ti", 0.8184, 0.2438, 0.8392], ["Ti", 0.573, 0.4207, 0.5712], ["O", 0.4613, 0.9531, 0.4719], ["O", 0.5261, 0.1714, 0.7088], ["Ti", 0.3254, 0.7331, 0.6366], ["Ti", 0.5227, 0.6446, 0.8975], ["O", 0.1578, 0.7247, 0.807], ["Ti", 0.246, 0.8248, 0.8578], ["O", 0.1526, 0.5331, 0.7464], ["O", 0.1321, 0.2588, 0.8906], ["O", 0.4038, 0.7813, 0.8863], ["Si", 0.6788, 0.2223, 0.5275], ["O", 0.2048, 0.0661, 0.9601], ["O", 0.5083, 0.9142, 0.7211], ["Ti", 0.7929, 0.7415, 0.9316], ["O", 0.0059, 0.4091, 0.5777], ["O", 0.3224, 0.7172, 0.5792], ["Ti", 0.848, 0.159, 0.754], ["N", 0.3165, 0.7537, 0.4895], ["O", 0.2815, 0.4235, 0.9628], ["O", 0.6441, 0.5656, 0.6857], ["O", 0.071, 0.7603, 0.7248], ["O", 0.0093, 0.0161, 0.8838], ["O", 0.531, 0.9877, 0.9043], ["O", 0.62, 0.1228, 0.4441], ["Si", 0.0682, 0.8009, 0.7739], ["O", 0.2922, 0.9762, 0.8848], ["O", 0.9454, 0.1168, 0.7101], ["N", 0.9571, 0.2297, 0.7973], ["Si", 0.2382, 0.0132, 0.7716], ["Ti", 0.8406, 0.9756, 0.5289], ["O", 0.7325, 0.599, 0.8001], ["Ti", 0.4754, 0.8324, 0.7691], ["N", 0.7831, 0.8815, 0.8916], ["Ti", 0.8895, 0.7569, 0.6024], ["O", 0.9665, 0.4815, 0.4821], ["O", 0.923, 0.7776, 0.7889], ["N", 0.5434, 0.3005, 0.5194], ["Ti", 0.4314, 0.032, 0.6909], ["O", 0.8719, 0.3827, 0.9849], ["Si", 0.8542, 0.6438, 0.7709], ["N", 0.1212, 0.614, 0.9766], ["O", 0.9237, 0.9676, 0.4765], ["N", 0.4733, 0.662, 0.7525], ["O", 0.8876, 0.6337, 0.5595], ["O", 0.4738, 0.1097, 0.6272], ["O", 0.4815, 0.5148, 0.9296], ["O", 0.9624, 0.0465, 0.56], ["Si", 0.1128, 0.2537, 0.7873], ["O", 0.6859, 0.6442, 0.8851], ["O", 0.4746, 0.2792, 0.9504], ["O", 0.7545, 0.5981, 0.9655], ["Ti", 0.6124, 0.2692, 0.748], ["Ti", 0.0745, 0.6437, 0.9156], ["Si", 0.4031, 0.9165, 0.9136], ["Ti", 0.3492, 0.0054, 0.6012], ["N", 0.3379, 0.4228, 0.6949], ["N", 0.644, 0.1145, 0.9758], ["O", 0.1827, 0.6735, 0.6569], ["O", 0.342, 0.3634, 0.8846], ["O", 0.6134, 0.6187, 0.445], ["N", 0.1454, 0.5267, 0.875], ["Ti", 0.8126, 0.55, 0.8561], ["Ti", 0.7618, 0.8932, 0.7782], ["O", 0.7606, 0.2792, 0.7237], ["O", 0.6983, 0.2108, 0.7976], ["N", 0.3976, 0.4648, 0.5608], ["N", 0.7815, 0.8431, 0.5624], ["O", 0.7586, 0.7758, 0.6438], ["O", 0.5426, 0.7717, 0.5237], ["Ti", 0.3669, 0.4289, 0.6358], ["O", 0.8983, 0.5777, 0.7266], ["O", 0.8552, 0.9932, 0.8159], ["O", 0.1458, 0.2877, 0.7369], ["O", 0.7723, 0.7494, 0.4819], ["Si", 0.903, 0.1132, 0.6603], ["Si", 0.4254, 0.8559, 0.5089], ["Ti", 0.0972, 0.1198, 0.9196], ["O", 0.6536, 0.558, 0.557], ["O", 0.5275, 0.3669, 0.6319], ["Si", 0.0444, 0.9794, 0.5972], ["O", 0.3881, 0.944, 0.5493], ["O", 0.1054, 0.9432, 0.7752], ["O", 0.0383, 0.8312, 0.5898], ["Si", 0.8706, 0.9882, 0.8677], ["O", 0.9917, 0.19, 0.9566], ["O", 0.9332, 0.6383, 0.6507], ["Si", 0.194, 0.4159, 0.7167], ["Ti", 0.3164, 0.6175, 0.5342], ["O", 0.4132, 0.4982, 0.4735], ["O", 0.7611, 0.7477, 0.7397], ["O", 0.7051, 0.0748, 0.5276], ["Si", 0.199, 0.3778, 0.8691], ["O", 0.9476, 0.7649, 0.959], ["O", 0.6093, 0.8582, 0.8015], ["O", 0.4798, 0.579, 0.8435], ["O", 0.1813, 0.036, 0.5993], ["N", 0.1708, 0.3745, 0.8152], ["Si", 0.3965, 0.3933, 0.9316], ["O", 0.1314, 0.6281, 0.4477], ["N", 0.5434, 0.4277, 0.7557], ["Ti", 0.7763, 0.6653, 0.6852], ["N", 0.3797, 0.8925, 0.9685], ["O", 0.9801, 0.2223, 0.6371], ["O", 0.3347, 0.9133, 0.7937], ["N", 0.6857, 0.27, 0.5804]]}, "structure_after_r2scan": {"lattice_angstrom": [[10.88, 0.0, 0.0], [0.0, 10.88, 0.0], [0.0, 0.0, 31.177]], "sites_fractional": [["Si", 0.0102, 0.0223, 0.4358], ["Si", 0.2202, 0.2218, 0.4387], ["Si", 0.0244, 0.5257, 0.4338], ["Si", 0.236, 0.7331, 0.4396], ["Si", 0.5195, 0.0171, 0.4299], ["Si", 0.7265, 0.2272, 0.4367], ["Si", 0.512, 0.5339, 0.4344], ["Si", 0.7242, 0.7331, 0.4341], ["Si", 0.1273, 0.3741, 0.3942], ["Si", 0.3674, 0.1253, 0.3934], ["Si", 0.126, 0.878, 0.3964], ["Si", 0.3713, 0.6338, 0.3909], ["Si", 0.6204, 0.3781, 0.3965], ["Si", 0.8745, 0.1316, 0.3923], ["Si", 0.6269, 0.8755, 0.3892], ["Si", 0.8739, 0.6275, 0.3936], ["Si", 0.0008, 0.2541, 0.3489], ["Si", 0.2485, 0.9974, 0.3494], ["Si", 0.0013, 0.7533, 0.3503], ["Si", 0.2515, 0.4982, 0.3491], ["Si", 0.4974, 0.2519, 0.3505], ["Si", 0.7545, 0.0022, 0.3481], ["Si", 0.4994, 0.752, 0.3472], ["Si", 0.7488, 0.4987, 0.3504], ["Si", 0.125, 0.125, 0.3053], ["Si", 0.375, 0.375, 0.3053], ["Si", 0.125, 0.625, 0.3053], ["Si", 0.375, 0.875, 0.3053], ["Si", 0.625, 0.125, 0.3053], ["Si", 0.875, 0.375, 0.3053], ["Si", 0.625, 0.625, 0.3053], ["Si", 0.875, 0.875, 0.3053], ["Si", 0.0, 0.0, 0.2617], ["Si", 0.25, 0.25, 0.2617], ["Si", 0.0, 0.5, 0.2617], ["Si", 0.25, 0.75, 0.2617], ["Si", 0.5, 0.0, 0.2617], ["Si", 0.75, 0.25, 0.2617], ["Si", 0.5, 0.5, 0.2617], ["Si", 0.75, 0.75, 0.2617], ["Si", 0.125, 0.375, 0.2181], ["Si", 0.375, 0.125, 0.2181], ["Si", 0.125, 0.875, 0.2181], ["Si", 0.375, 0.625, 0.2181], ["Si", 0.625, 0.375, 0.2181], ["Si", 0.875, 0.125, 0.2181], ["Si", 0.625, 0.875, 0.2181], ["Si", 0.875, 0.625, 0.2181], ["Si", 0.0, 0.25, 0.1745], ["Si", 0.25, 0.0, 0.1745], ["Si", 0.0, 0.75, 0.1745], ["Si", 0.25, 0.5, 0.1745], ["Si", 0.5, 0.25, 0.1745], ["Si", 0.75, 0.0, 0.1745], ["Si", 0.5, 0.75, 0.1745], ["Si", 0.75, 0.5, 0.1745], ["Si", 0.125, 0.125, 0.1309], ["Si", 0.375, 0.375, 0.1309], ["Si", 0.125, 0.625, 0.1309], ["Si", 0.375, 0.875, 0.1309], ["Si", 0.625, 0.125, 0.1309], ["Si", 0.875, 0.375, 0.1309], ["Si", 0.625, 0.625, 0.1309], ["Si", 0.875, 0.875, 0.1309], ["Si", 0.0047, 0.9973, 0.0863], ["Si", 0.2535, 0.2467, 0.0851], ["Si", 0.0067, 0.4931, 0.0897], ["Si", 0.2536, 0.7483, 0.086], ["Si", 0.4964, 0.001, 0.0892], ["Si", 0.7463, 0.2531, 0.0872], ["Si", 0.5005, 0.5001, 0.0837], ["Si", 0.7503, 0.7487, 0.0878], ["Si", 0.1209, 0.3681, 0.0423], ["Si", 0.386, 0.1239, 0.0409], ["Si", 0.1329, 0.874, 0.0408], ["Si", 0.3755, 0.6273, 0.0383], ["Si", 0.6287, 0.3762, 0.0384], ["Si", 0.8715, 0.1225, 0.0463], ["Si", 0.6107, 0.8679, 0.0475], ["Si", 0.8879, 0.6244, 0.0493], ["Si", 0.9612, 0.2701, 0.0012], ["Si", 0.2759, 0.9847, 0.9976], ["Si", 0.0297, 0.7176, 0.0024], ["Si", 0.227, 0.5111, 1.0], ["Si", 0.539, 0.2157, 0.9947], ["Si", 0.7246, 0.0067, 0.0095], ["Si", 0.4795, 0.7798, 0.9938], ["Si", 0.7831, 0.4965, 0.0031], ["O", 0.2104, 0.1293, 0.7981], ["O", 0.7907, 0.1106, 0.8826], ["O", 0.4321, 0.5968, 0.6496], ["Ti", 0.6881, 0.0092, 0.9238], ["Ti", 0.0624, 0.6049, 0.6912], ["O", 0.5556, 0.7358, 0.9509], ["O", 0.3008, 0.041, 0.7236], ["O", 0.7787, 0.018, 0.741], ["O", 0.1034, 0.426, 0.6747], ["N", 0.8042, 0.3834, 0.8614], ["O", 0.1146, 0.1216, 0.4526], ["Ti", 0.3979, 0.3623, 0.5119], ["O", 0.7687, 0.2551, 0.487], ["O", 0.2788, 0.2738, 0.4833], ["Ti", 0.0942, 0.3356, 0.6226], ["Ti", 0.1236, 0.5369, 0.8127], ["Ti", 0.4919, 0.5379, 0.71], ["N", 0.3597, 0.8956, 0.6459], ["Ti", 0.6211, 0.1995, 0.6298], ["O", 0.9606, 0.9904, 0.6421], ["O", 0.7599, 0.9106, 0.9696], ["O", 0.2591, 0.3112, 0.6195], ["O", 0.9537, 0.5567, 0.8087], ["O", 0.2021, 0.5428, 0.5235], ["Ti", 0.6836, 0.7035, 0.5306], ["Ti", 0.5635, 0.5655, 0.7951], ["Ti", 0.0371, 0.5133, 0.5315], ["N", 0.141, 0.7763, 0.8925], ["O", 0.9167, 0.6274, 0.8974], ["O", 0.759, 0.1291, 0.6529], ["Ti", 0.8238, 0.236, 0.8375], ["Ti", 0.5871, 0.4077, 0.5699], ["O", 0.4753, 0.9488, 0.4735], ["O", 0.5288, 0.168, 0.7093], ["Ti", 0.326, 0.7232, 0.6354], ["Ti", 0.5312, 0.6379, 0.8999], ["O", 0.1688, 0.7179, 0.8043], ["Ti", 0.2541, 0.8184, 0.8572], ["O", 0.1575, 0.5221, 0.7444], ["O", 0.1322, 0.2578, 0.891], ["O", 0.4055, 0.772, 0.8883], ["Si", 0.6784, 0.2011, 0.5254], ["O", 0.2057, 0.065, 0.9606], ["O", 0.5191, 0.9104, 0.7171], ["Ti", 0.8056, 0.7393, 0.9331], ["O", 0.0484, 0.3998, 0.5732], ["O", 0.3148, 0.7036, 0.5788], ["Ti", 0.8555, 0.1755, 0.7481], ["N", 0.3109, 0.7582, 0.4879], ["O", 0.2871, 0.4266, 0.9615], ["O", 0.6482, 0.5536, 0.6874], ["O", 0.0783, 0.7476, 0.7223], ["O", 0.011, 0.0141, 0.8863], ["O", 0.5342, 0.9773, 0.9058], ["O", 0.6193, 0.122, 0.4437], ["Si", 0.0793, 0.793, 0.7709], ["O", 0.2972, 0.9669, 0.8852], ["O", 0.9578, 0.15, 0.7044], ["N", 0.9624, 0.2263, 0.7946], ["Si", 0.246, 0.0088, 0.7708], ["Ti", 0.8308, 0.9415, 0.5226], ["O", 0.74, 0.5977, 0.8008], ["Ti", 0.4873, 0.8363, 0.7668], ["N", 0.7869, 0.8757, 0.8938], ["Ti", 0.8947, 0.7257, 0.6011], ["O", 0.9748, 0.4688, 0.4796], ["O", 0.9345, 0.7729, 0.787], ["N", 0.5457, 0.2897, 0.5187], ["Ti", 0.4368, 0.0297, 0.6893], ["O", 0.8739, 0.3849, 0.9855], ["Si", 0.8618, 0.6391, 0.7711], ["N", 0.126, 0.613, 0.9769], ["O", 0.9288, 0.9633, 0.474], ["N", 0.4821, 0.6647, 0.7533], ["O", 0.9332, 0.6181, 0.5563], ["O", 0.4703, 0.1031, 0.6284], ["O", 0.4964, 0.4994, 0.9286], ["O", 0.9482, 0.0066, 0.5579], ["Si", 0.1208, 0.2476, 0.7868], ["O", 0.6923, 0.637, 0.885], ["O", 0.4705, 0.2678, 0.9513], ["O", 0.7566, 0.6004, 0.9668], ["Ti", 0.6109, 0.2717, 0.7481], ["Ti", 0.0825, 0.6366, 0.9154], ["Si", 0.4055, 0.9077, 0.9151], ["Ti", 0.3409, 0.001, 0.6012], ["N", 0.3495, 0.4212, 0.6944], ["N", 0.6451, 0.109, 0.9771], ["O", 0.1879, 0.6541, 0.6563], ["O", 0.347, 0.3561, 0.8844], ["O", 0.6233, 0.6272, 0.4509], ["N", 0.152, 0.5213, 0.8739], ["Ti", 0.8206, 0.5454, 0.8567], ["Ti", 0.7798, 0.8935, 0.7756], ["O", 0.7535, 0.2924, 0.7215], ["O", 0.705, 0.2097, 0.7951], ["N", 0.4173, 0.4569, 0.5646], ["N", 0.7763, 0.8081, 0.5621], ["O", 0.7677, 0.7576, 0.6438], ["O", 0.5174, 0.7519, 0.5269], ["Ti", 0.3827, 0.4219, 0.6342], ["O", 0.9052, 0.5676, 0.7278], ["O", 0.8631, 0.979, 0.8182], ["O", 0.1619, 0.2779, 0.737], ["O", 0.7592, 0.7871, 0.4822], ["Si", 0.9078, 0.1218, 0.6564], ["Si", 0.4196, 0.8564, 0.5084], ["Ti", 0.096, 0.1208, 0.9215], ["O", 0.672, 0.5449, 0.5537], ["O", 0.5443, 0.3604, 0.6315], ["Si", 0.035, 0.9637, 0.5977], ["O", 0.3832, 0.9432, 0.5489], ["O", 0.1151, 0.9356, 0.7713], ["O", 0.0356, 0.8139, 0.5978], ["Si", 0.8736, 0.9817, 0.8697], ["O", 0.9887, 0.1907, 0.9575], ["O", 0.935, 0.6113, 0.6502], ["Si", 0.2054, 0.4052, 0.7154], ["Ti", 0.3447, 0.6206, 0.5298], ["O", 0.4322, 0.505, 0.479], ["O", 0.7709, 0.7421, 0.7389], ["O", 0.703, 0.0526, 0.5249], ["Si", 0.2047, 0.3716, 0.8689], ["O", 0.9566, 0.7671, 0.9592], ["O", 0.623, 0.8649, 0.7975], ["O", 0.4817, 0.5807, 0.844], ["O", 0.1713, 0.0246, 0.5974], ["N", 0.1774, 0.3681, 0.8152], ["Si", 0.4015, 0.3859, 0.9316], ["O", 0.1231, 0.6337, 0.4476], ["N", 0.5425, 0.4294, 0.7586], ["Ti", 0.7827, 0.6507, 0.6856], ["N", 0.3778, 0.8876, 0.9698], ["O", 0.9768, 0.222, 0.6265], ["O", 0.3445, 0.9118, 0.7932], ["N", 0.6862, 0.2466, 0.5786]]}, "definitions": "The barrier for holes is the channel's valence edge less the insulator's, and that for electrons is the insulator's conduction edge less the channel's. By our own rule, the glass's valence edge passes over one filled level for every 20 anions, which in oxides usually puts it 0.2 to 0.7 eV under the highest, and with nitrogen can put it further. Its conduction edge passes over up to as many empty levels that are spread over fewer than ten atoms.", "notes_on_the_results": {"why_null": "Most of this design's stacks have no gap, so charge can cross their interfaces and pin the line-up. The mean barriers are left null, as are those of each stack with no gap."}, "run_times": ["r²SCAN and HSE06 on the channel's crystal in our DFT code (8 atoms): 26 s on 16 vCPUs (Intel Xeon).", "melt, quench and vibrations of the glass with PET-MAD, 6 runs (113 atoms): 839 to 3,298 s each on 4 vCPUs (AMD EPYC, Intel Xeon).", "r²SCAN relaxation of the glass in our DFT code, 6 runs (113 atoms): 209 to 573 s each on 16 vCPUs (AMD EPYC).", "levels of the glass in our DFT code, once with HSE06 and twice with dielectric-dependent PBE0, 6 runs (113 atoms): 339 to 534 s each on 16 vCPUs (AMD EPYC, Intel Xeon).", "melt and quench of the insulator on the channel with PET-MAD, 10 runs (224 atoms): 439 to 985 s each on 16 vCPUs (AMD EPYC, Intel Xeon).", "r²SCAN relaxation of the stack in our DFT code, 10 runs (224 atoms): 109 to 257 s each on 16 vCPUs (AMD EPYC, Intel Xeon)."]}